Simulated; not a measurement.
{"formula": "BaRu2As2", "space_group": "I4/mmm", "property": "dilute substitutional solute", "of": {"solute": "Mn"}, "method": {"name": "r²SCAN supercell, relaxed in a fixed cell and corrected for its strain", "program": "dft", "known_error": "In pure non-magnetic metals, plain r²SCAN missed 22 measured heats of solution by 0.13 eV on average and up to 0.5, 32 changes of volume by 0.6 Å³ and up to 3.8, with transition metals' the worst, and 18 bindings with a vacancy by 0.07 eV and up to 0.2, and all three heats at saturation were 0.3 to 0.7 eV too high; no compound was checked."}, "notes": ["One atom of Mn took the place of one of Ru or Ba or As in a supercell of 50 atoms that repeats every 9.3 Å, and the atoms were relaxed in the fixed cell. Each of three unlike sites was calculated."], "caution": "Some of these results are doubtful; see the notes after them.", "structure": {"cell": {"a": 4.163, "c": 12.396}, "sites": [["Ba", "2a", 0, 0, 0], ["Ru", "4d", 0, 0.5, 0.25], ["As", "4e", 0, 0, 0.349]], "relaxed_in": "r²SCAN", "starting_structure": "a calculated one from the Materials Project"}, "values": {"replaces": "Ru", "heat_of_solution_from_its_element_eV": -0.08, "chemical_potential_of_the_replaced_atom_for_that_heat_from_its_element_eV": -0.48, "heat_of_solution_at_saturation_eV": 0.85, "change_of_volume_Å3_per_solute_atom": -0.9, "solute_moment_μB": 3.4}, "ground_state": {"method": "r²SCAN", "program": "dft", "energy_above_hull_meV_per_atom": 0, "magnetic_order": "none"}, "notes_on_the_results": {"notes": ["Its heat of solution on Ru is −0.08 eV, counted from antiferromagnetic δ-Mn (space group Im-3m, lower in r²SCAN than its usual form), so dissolving it gives off heat. That is for the growth of the host that favours the solute most, with a chemical potential, counted from the element at 0 K, of −0.48 eV for Ru, in equilibrium with solid RuAs₂ from the Materials Project and solid Ba₃As₄ (structure by analogy). The heat would be 0.58 eV on Ba and 1.71 eV on As, in the growth that favours each. So those differences needn't be site preferences. The Mn prefers the site of Ru to that of Ba by 1.14 eV where the host is grown poorest in Ru, the site of Ru to that of Ba by 0.18 eV where it is poorest in Ba, and the site of Ru to that of As by 1.30 eV where it is poorest in As. At saturation the heat on Ru is 0.85 eV, with chemical potentials, counted from the elements at 0 K, of −0.45 eV for Mn and 0.00 eV for Ru, in equilibrium with solid BaMn₂As₂ from the Materials Project. The higher the heat at saturation, the less dissolves.", "With the Mn on Ru, relaxing moves the nearest atoms: 4 As by 0.07 Å outwards. The Mn stays on the site, and as nearest neighbours has 4 As at 2.49 Å and 4 Ru at 2.89 Å. By the cell's stress and the host's bulk modulus, each atom of Mn would shrink the crystal by 0.9 Å³, or 4% of a mean atom's volume. The Mn has a moment of 3.40 μB. A real solute's may fluctuate or be screened, which this calculation can't show, and its size and heat depend on it. The cell has a net moment of 2.90 μB, along the solute's.", "On Ba the Mn would change the volume by −2.4 Å³, ends 1.48 Å off the site, has a moment of 4.13 μB, and has 4 Ru at 2.64 Å and 5 As at 2.91 to 3.00 Å. On As it would change the volume by +1.2 Å³, has a moment of 3.73 μB, and has 4 Ru at 2.48 Å.", "No site between the atoms was calculated. Each cell was relaxed again after the Mn had been pushed 0.3 Å off its place, so that no symmetry could hold it. That lowered the cell's energy by 1.36 eV for the lone Mn on Ba, and the results above are for that form. A lower form may still have been missed. Zero-point motion and the entropy of vibrations are left out."]}, "run_times": {"this_property": ["Choice of a supercell: 4 s on 16 vCPUs (AMD EPYC).", "r²SCAN single point, 11 runs: from 41 s (5 atoms, 1,750 k-points) to 13 min (50 atoms, 175 k-points, spin-polarised) on 16 vCPUs (AMD EPYC), summing to 50 min.", "r²SCAN relaxation in a fixed cell, 13 runs (50 atoms, 18 k-points): from 38 s (4 steps) to 4.1 min (spin-polarised, 5 steps) on 16 vCPUs (AMD EPYC), summing to 24 min.", "Together these used 20 vCPU-hours.", "Its runs, timed or not, include those on the perfect crystal, but not any shared ones behind its elements' energies and its competing phases."]}}